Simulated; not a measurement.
{"formula": "NdVO4", "space_group": "I4_1/amd", "property": "relaxed structure and ground state", "method": {"name": "BEEF-vdW", "program": "VASP 6.6.1", "in_general": "The crystal is relaxed with density functional theory in VASP, a plane-wave PAW code, using BEEF-vdW, a nonlocal van der Waals functional that was trained on molecules, solids and surfaces, with spin. DFT starts from a learned potential's guess (PET-MAD or PET-OMat) where that lies near the starting structure, and from the starting structure too where the guess goes far. A few collinear magnetic orders are tried wherever a moment survives, and the relaxation keeps the starting symmetry unless such an order lowers it. All this is at 0 K, for perfectly ordered crystals, without zero-point energy, spin–orbit coupling or a Hubbard U. VASP gives the energies, forces and stresses, and our own optimiser moves the atoms and the cell, with the stress corrected for the finite cutoff.", "caveats": ["Holding 4f in the core can leave false steps in formation energy against La and Lu, which keep it in the valence. We haven't measured them in BEEF-vdW. A frozen 4f shell overstates the lanthanides' contraction. In our r²SCAN tests against measured cells, insulators' volumes were typically 2% too large with Pr or Nd and 1 to 2% too small with Dy to Tm, against 0.5% too large with Y, La or Lu.", "Our PAW files hold the 4f electrons of Nd in the core, as those of a trivalent ion, so its 4f moments and levels are left out unless a method treats that shell by name."]}, "notes": ["Nd is calculated as trivalent, with its 4f electrons held in the core, so their moment and levels are left out.", "Holding 4f in the core can leave false steps in formation energy against La and Lu, which keep it in the valence. We haven't measured them in BEEF-vdW. A frozen 4f shell overstates the lanthanides' contraction. In our r²SCAN tests against measured cells, insulators' volumes were typically 2% too large with Pr or Nd and 1 to 2% too small with Dy to Tm, against 0.5% too large with Y, La or Lu."], "values": {"volume_Å3_per_atom": 15.01, "density_g_per_cm3": 4.78, "formation_energy_eV_per_atom": -3.038, "band_gap_eV": 2.95, "least_direct_gap_eV": 2.95, "magnetic_order_without_4f_moments": "none"}, "structure": {"origin_choice": 2, "cell": {"a": 7.447, "c": 6.497}, "sites": [["Nd", "4a", 0, 0.75, 0.125], ["V", "4b", 0, 0.25, 0.375], ["O", "16h", 0, 0.071, 0.2063]], "relaxed_in": "BEEF-vdW", "starting_structure": "a measured one from the Crystallography Open Database", "before_relaxation": {"space_group": "I4_1/amd", "origin_choice": 2, "cell": {"a": 7.33, "c": 6.43}, "sites": [["Nd", "4a", 0, 0.75, 0.125], ["V", "4b", 0, 0.25, 0.375], ["O", "16h", 0, 0.06, 0.225]]}}, "measured": ["Measured at an unlisted temperature: a = 7.330 Å and c = 6.430 Å (Milligan and Vernon, Journal of Physical Chemistry 56, 145, 1952; COD 1527827). The relaxed volume is 4.3% larger. In the measured cell, the relaxed fractional coordinates put every atom within 0.15 Å of its measured place."], "notes_on_the_results": {"notes": ["Relaxed NdVO₄: space group I4_1/amd, 12 atoms in the primitive cell, 15.01 Å³ per atom, 4.78 g/cm³", "Neighbours: Nd has 8 O (4 at 2.45 and 4 at 2.53 Å) [distorted NdO₈ triangular dodecahedron]. V has 4 O at 1.73 Å [VO₄ tetrahedron, angles 101 to 114°]. O has 1 V at 1.73 Å and 2 Nd at 2.45 and 2.53 Å. The shortest Nd–V distance is 3.25 Å.", "DFT ends in this structure both from the starting structure and from a learned potential's guess.", "Formation energy: −3.038 eV per atom, from double hcp Nd (space group P6_3/mmc), bcc V (space group Im-3m) and O₂ molecules.", "Magnetism: no moments survive from a start with parallel spins. Nd's 4f moment is left out, since its 4f electrons are held in the core.", "Band gap (BEEF-vdW): 2.95 eV, direct, at Γ."]}, "run_times": {"this_calculation": ["The learned potential PET-OMat, first guess at the structure, which DFT may not use (12 atoms): 9 s on 4 vCPUs (AMD EPYC).", "VASP, BEEF-vdW single point, 3 runs (12 atoms): from 47 s (3×3×3 k-mesh, spin-polarised, light settings) to 91 s (5×5×5 k-mesh) on 16 vCPUs, summing to 3.2 min.", "The learned potential PET-OMat, finite-difference Hessian to precondition DFT's relaxation, 2 runs (12 atoms): 8 to 9 s each on 4 vCPUs (Intel Xeon).", "VASP, BEEF-vdW relaxation, 2 runs (12 atoms, 3×3×3 k-mesh): 75 s (3 steps) and 2.8 min (5 steps) on 16 vCPUs.", "VASP, BEEF-vdW single point with band energies (12 atoms, 45 k-points, bands at 79 k-points): 3.0 min on 16 vCPUs (AMD EPYC).", "Together these used 2.8 vCPU-hours."]}}